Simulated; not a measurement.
{"formula": "PtCrGeO6", "space_group": "P4_2nm", "property": "effective masses", "method": {"name": "r²SCAN without spin–orbit coupling or phonons, as the bare bands' conductivity masses, averaged over each edge's carriers at 300 K", "program": "The DFT code and BoltzTraP2 26.3.1"}, "notes": ["A carrier's mass is the harmonic mean over directions.", "The distance to the next band is the least at one k-point, among the states within 0.1 eV of the edge.", "A density-of-states mass is that of one band with both spins which would hold as many carriers.", "The moments are held in their order, which a real crystal may have lost at 300 K. Another order, even of nearly the same energy, can halve or double a heavy mass.", "Coordinates of k are in the reciprocal axes of the conventional cell.", "The remaining notes are on the crystal's structure and ground state.", "r²SCAN can choose the wrong magnetic order, or give one to a crystal that really has none."], "caution": "Some of these results are doubtful; see the notes after them.", "structure": {"cell": {"a": 4.453, "c": 8.969}, "sites": [["Pt", "2a", 0, 0, 0], ["Cr", "2a", 0, 0, 0.3334], ["Ge", "2a", 0, 0, 0.6653], ["O", "4c", 0.1867, 0.1867, 0.5019], ["O", "4c", 0.1968, 0.1968, 0.8264], ["O", "4c", 0.1996, 0.1996, 0.1728]], "relaxed_in": "r²SCAN", "starting_structure": "a calculated one from the Alexandria database"}, "values": {"electron_mass_mₑ": 4.2, "electron_masses_by_direction_mₑ": {"in the ab plane": 3.5, "along c": 7.0}, "electron_density_of_states_mass_mₑ": 9.5, "effective_density_of_conduction_states_at_300_K_per_cm3": 7.3e+20, "conduction_bottom_at": "near k = (0.31, 0.16, 0)", "distance_to_the_next_conduction_band_of_its_spin_eV": 0.0, "distance_to_the_conduction_bottom_of_the_other_spin_eV": 1.18, "hole_mass_mₑ": 1.4, "hole_masses_by_direction_mₑ": {"in the ab plane": 1.4, "along c": 1.6}, "hole_density_of_states_mass_mₑ": 2.3, "effective_density_of_valence_states_at_300_K_per_cm3": 8.6e+19, "valence_top_at": "near k = (0.5, 0.16, 0.5)", "distance_to_the_next_valence_band_of_its_spin_eV": 0.0, "distance_to_the_valence_top_of_the_other_spin_eV": 0.42}, "ground_state": {"method": "r²SCAN", "program": "dft", "energy_above_hull_meV_per_atom": 14, "magnetic_order": "ferromagnetic"}, "notes_on_the_results": {"notes": ["HSE06 puts the conduction bottom at R, so the electrons' masses may differ from these.", "The gap of these bands, 0.14 eV, is well under HSE06's, 1.55, but HSE06 can overstate the gaps of such compounds, so either may be the nearer.", "The real crystal may be a metal, without these band edges.", "The remaining notes are on the crystal's structure and ground state.", "Without a U, the gap in r²SCAN of a compound with moments on an open d shell can be several times too narrow."], "on_the_method": {"known_error": "We have no test on magnets or on bands as narrow as its electrons', whose masses depend strongly on the functional, and whose real carriers often hop as small polarons."}}, "run_times": {"this_property": ["r²SCAN single point with band energies, 6 runs (18 atoms, 216 k-points, spin-polarised): from 19 s (bands at 40 k-points) to 64 s (bands at 320 k-points) on 16 vCPUs (AMD EPYC), summing to 4.0 min.", "r²SCAN single point with band energies (18 atoms, 216 k-points, bands at 2 k-points, spin-polarised): 39 s on 4 vCPUs (AMD EPYC).", "BoltzTraP2, band interpolation and Boltzmann transport (18 atoms, 6 bands, 488 irreducible k-points): 14 s on 4 vCPUs (Intel Xeon).", "Together these used 67 vCPU-minutes."]}}